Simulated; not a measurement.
{"formula": "NaPbTaO5", "space_group": "C2/c", "property": "refractive index and optical absorption", "method": {"name": "r²SCAN by independent particles, moved to HSE06's gap, without excitons, local fields, phonons or spin–orbit coupling", "program": "dft", "known_error": "In our tests on 54 crystals with direct gaps over 1.2 eV, it missed the refractive index measured below the gap by 3% on average, while Abbe numbers were about a quarter too high, and absorption near the edge was often only half the measured."}, "notes": ["If p, d or f levels of Pb form a band edge, spin–orbit coupling mixes them, which can brighten a weak or forbidden transition, though not one that parity forbids, and can shrink the spread between polarisations.", "The onsets share the error of HSE06's gap. In our tests on 25 oxides of early transition metals to which it gave 2 to 4 eV, HSE06 missed the measured gap, mostly an edge of absorption, by 0.4 eV on average, and was usually too wide.", "The remaining notes are on the crystal's structure and ground state.", "The gap in r²SCAN is typically 20 to 30% too narrow, by our tests."], "structure": {"cell": {"a": 6.873, "b": 9.724, "c": 7.591, "beta": 112.55}, "sites": [["Na", "4e", 0, 0.3062, 0.25], ["Pb", "4e", 0, 0.6969, 0.25], ["Ta", "4a", 0, 0, 0], ["O", "4e", 0, 0.055, 0.25], ["O", "8f", 0.1287, 0.1834, 0.5996], ["O", "8f", 0.2144, 0.427, 0.9482]], "relaxed_in": "r²SCAN", "starting_structure": "a guess, made by putting other elements into a known structure and scaling its cell"}, "values": {"refractive_index_at_long_wavelengths": 2.1, "electronic_permittivity": 4.42, "refractive_index_at_589_nm": 2.23, "refractive_index_at_589_nm_by_polarisation": {"at 3° from a": 2.15, "along b": 2.22, "nearly perpendicular to the ab plane": 2.3}, "birefringence_at_long_wavelengths": 0.099, "birefringence_at_589_nm": 0.142, "abbe_number": null, "onset_of_direct_absorption_at_1_per_μm_eV": 2.93, "onset_above_band_gap_eV": 0.32, "onset_of_direct_absorption_at_10_per_μm_eV": 3.51, "direct_absorption_at_589_nm_per_μm": 0, "efficiency_of_an_ideal_solar_cell_0.5_μm_thick_by_direct_absorption_percent": 5.4}, "ground_state": {"method": "r²SCAN", "program": "dft", "energy_above_hull_meV_per_atom": 149, "magnetic_order": "none"}, "notes_on_the_results": {"notes": ["Every transition is moved up by 0.98 eV, which makes the least direct gap 2.61 eV, as in HSE06. That is also its band gap.", "The transition across r²SCAN's least direct gap, at Γ, is forbidden or nearly so: its Kane energy 2|p|²/m is under 0.01 eV. The first transition at that point whose mean Kane energy is 1 eV or more lies 0.34 eV higher.", "Direct absorption that is under 1 per μm, but can still matter in a thick piece, begins at the least direct gap of 2.61 eV.", "Some polarisation reaches 1 per μm at 2.84 eV, and at 2.98 eV all of them do, a spread of 0.14 eV. The first polarisation lies along c and the last at 7° from a, 73° apart.", "Up to 10 eV, the mean ε₂, smoothed by 0.1 eV, has peaks of 5.8 at 4.2 eV, 5.5 at 6.4 eV and 4.8 at 7.2 eV.", "The mean index rises by 0.1205 from 656 to 486 nm, for an Abbe number of 10.2, which doesn't count, since the crystal absorbs at or near those wavelengths.", "Sunlight (AM1.5G) offers 5.0 mA/cm² above the band gap of 2.61 eV, of which a film 500 nm thick on a mirror, with no reflection at its front, absorbs 2.6. With only the radiative loss of a perfect absorber with that gap, a film's efficiency would be 5.4%."]}, "run_times": {"this_property": ["HSE06 single point with band energies (16 atoms, 45 k-points, bands at 6 k-points): 11 s on 16 vCPUs (AMD EPYC).", "r²SCAN single point with independent-particle optics (16 atoms, 84 k-points, 126 bands, k·p interpolation between the k-points): 77 s on 4 vCPUs (Intel Xeon).", "r²SCAN single point with independent-particle optics (16 atoms, 84 k-points, 1 k-point for the optics, 34 empty bands): 28 s on 4 vCPUs (Intel Xeon).", "Together these used 9.9 vCPU-minutes."]}}